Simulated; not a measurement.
{"material": "amorphous Ti₀.₆Ga₀.₄O₁.₁N₀.₄₇ on GaN", "family": "amorphous insulators on GaN and silicon carbide", "design": {"channel": "GaN", "host": "Ti", "guest": "Ga", "share": 0.4, "nitrogen": 0.3}, "what": "one periodic stack of amorphous Ti₀.₆Ga₀.₄O₁.₁N₀.₄₇ and GaN(0001), with two interfaces", "formula": "Ga139Ti29H18N145O58", "method": "Quenched from the melt with the learned potential PET-MAD, and partly relaxed in r²SCAN with the channel's inner planes held. The barriers use this stack's line-up, HSE06 edges for the channel, and dielectric-dependent PBE0 edges for the vibrating glass. The channel is two mirrored halves, whose backs are capped with hydrogen and face each other across a gap.", "check_against_measurements": {"summary": "Barriers for holes were compared with 18 photoemission values from three groups, mostly of simple oxides on GaN. A change of insulator within one group's values was 0.63 eV off, against 1.03 eV for predicting no change, but among the metal oxides alone it was hardly better than predicting no change. Barriers for electrons failed the same check (1.6 eV off, no better than no change), and oxynitrides, the interface's own dipole and the other properties are unchecked.", "properties": {"barrier for holes": {"bar": "missed, with an error in a change of 0.63 eV, where 0.5 was allowed and predicting no change gives 1.03", "least_change_taken_as_resolved": "0.65 eV"}}, "failed": {"barrier for electrons": "an error in a change of 1.63 eV, against a bar of 0.50 and 1.60 for predicting no change"}}, "known_limit": "Against 12 measured cases on GaN and SiC, ten of this method's conduction edges were within about 0.8 eV, as often high as low. MgO's was about 3 eV too low, and that of an oxide of Al and Ti 1.5 eV too high. So a change in the barrier for electrons between insulators was no better than predicting none.", "caveats": ["By our own rule, a cell is partly crystallised if its cations' strongest Bragg peak is over half a perfect crystal's. Glassy ones have 0.15 to 0.4 of it, and some lie between.", "The hybrid's gaps of these glasses can miss those of real films by about 2 eV either way. Silica's is 9.9 eV against a measured 8.9 (Afanas'ev and Stesmans, 2000), and MgO's barriers on GaN are 2.3 eV for holes and 0.1 for electrons, against a measured 1.2 and 2.8 (Supardan and colleagues, 2019)."], "against_photoemission": "This very pair wasn't compared. In the check's TiO₂ on GaN, the insulator's conduction edge over the channel's valence edge is 0.53 eV above one group's measured value, and the barrier for holes is 0.34 eV above one group's measured value. Nitrogen moves the valence edge, and this design may miss by another amount.", "quench_ps": 13.8, "partly_crystallised": false, "strongest_bragg_peak_of_the_cations": 0.259, "barriers_ev": {"electrons": 1.003, "holes": -0.519}, "r2scan_gap_at_one_k_point_ev": 1.529, "largest_force_left_ev_angstrom": 0.045, "structure_from_learned_potential": {"lattice_angstrom": [[9.567, 5.524, 0.0], [-9.567, 5.524, 0.0], [0.0, 0.0, 48.102]], "sites_fractional": [["Ga", 0.9935, 0.4975, 0.582], ["Ga", 0.1652, 0.8333, 0.5772], ["Ga", 0.997, 0.0039, 0.5851], ["Ga", 0.1678, 0.3363, 0.5818], ["Ga", 0.3296, 0.6644, 0.5844], ["Ga", 0.3329, 0.1697, 0.5832], ["Ga", 0.5, 0.5027, 0.5808], ["Ga", 0.6625, 0.836, 0.5866], ["Ga", 0.5003, 0.9997, 0.5842], ["Ga", 0.6618, 0.3308, 0.5829], ["Ga", 0.8279, 0.6658, 0.5862], ["Ga", 0.8343, 0.1701, 0.5809], ["N", 0.1619, 0.6648, 0.5696], ["N", 0.333, 0.0004, 0.5702], ["N", 0.1633, 0.1648, 0.57], ["N", 0.332, 0.5023, 0.569], ["N", 0.4971, 0.8321, 0.5707], ["N", 0.4996, 0.3336, 0.5685], ["N", 0.6682, 0.6742, 0.5706], ["N", 0.8298, 0.9989, 0.5705], ["N", 0.6644, 0.1666, 0.5694], ["N", 0.8282, 0.501, 0.5704], ["N", 0.9969, 0.8346, 0.5719], ["N", 0.0012, 0.3359, 0.5689], ["Ga", 0.1667, 0.6651, 0.5285], ["Ga", 0.3353, 0.0017, 0.5288], ["Ga", 0.1661, 0.166, 0.5294], ["Ga", 0.3333, 0.5005, 0.5288], ["Ga", 0.5005, 0.8331, 0.53], ["Ga", 0.5004, 0.3335, 0.5287], ["Ga", 0.6673, 0.6687, 0.5299], ["Ga", 0.8321, 0.9987, 0.5297], ["Ga", 0.6661, 0.1668, 0.529], ["Ga", 0.832, 0.5003, 0.5296], ["Ga", 0.9975, 0.8334, 0.5294], ["Ga", 0.0004, 0.3335, 0.5285], ["N", 0.0, 0.5, 0.516], ["N", 0.1667, 0.8333, 0.516], ["N", 0.0, 0.0, 0.516], ["N", 0.1667, 0.3333, 0.516], ["N", 0.3333, 0.6667, 0.516], ["N", 0.3333, 0.1667, 0.516], ["N", 0.5, 0.5, 0.516], ["N", 0.6667, 0.8333, 0.516], ["N", 0.5, 0.0, 0.516], ["N", 0.6667, 0.3333, 0.516], ["N", 0.8333, 0.6667, 0.516], ["N", 0.8333, 0.1667, 0.516], ["Ga", 0.0, 0.5, 0.4753], ["Ga", 0.1667, 0.8333, 0.4753], ["Ga", 0.0, 0.0, 0.4753], ["Ga", 0.1667, 0.3333, 0.4753], ["Ga", 0.3333, 0.6667, 0.4753], ["Ga", 0.3333, 0.1667, 0.4753], ["Ga", 0.5, 0.5, 0.4753], ["Ga", 0.6667, 0.8333, 0.4753], ["Ga", 0.5, 0.0, 0.4753], ["Ga", 0.6667, 0.3333, 0.4753], ["Ga", 0.8333, 0.6667, 0.4753], ["Ga", 0.8333, 0.1667, 0.4753], ["N", 0.1667, 0.6667, 0.462], ["N", 0.3333, 1.0, 0.462], ["N", 0.1667, 0.1667, 0.462], ["N", 0.3333, 0.5, 0.462], ["N", 0.5, 0.8333, 0.462], ["N", 0.5, 0.3333, 0.462], ["N", 0.6667, 0.6667, 0.462], ["N", 0.8333, 1.0, 0.462], ["N", 0.6667, 0.1667, 0.462], ["N", 0.8333, 0.5, 0.462], ["N", 0.0, 0.8333, 0.462], ["N", 1.0, 0.3333, 0.462], ["Ga", 0.1667, 0.6667, 0.4213], ["Ga", 0.3333, 1.0, 0.4213], ["Ga", 0.1667, 0.1667, 0.4213], ["Ga", 0.3333, 0.5, 0.4213], ["Ga", 0.5, 0.8333, 0.4213], ["Ga", 0.5, 0.3333, 0.4213], ["Ga", 0.6667, 0.6667, 0.4213], ["Ga", 0.8333, 1.0, 0.4213], ["Ga", 0.6667, 0.1667, 0.4213], ["Ga", 0.8333, 0.5, 0.4213], ["Ga", 0.0, 0.8333, 0.4213], ["Ga", 1.0, 0.3333, 0.4213], ["N", 0.0, 0.5, 0.408], ["N", 0.1667, 0.8333, 0.408], ["N", 0.0, 0.0, 0.408], ["N", 0.1667, 0.3333, 0.408], ["N", 0.3333, 0.6667, 0.408], ["N", 0.3333, 0.1667, 0.408], ["N", 0.5, 0.5, 0.408], ["N", 0.6667, 0.8333, 0.408], ["N", 0.5, 0.0, 0.408], ["N", 0.6667, 0.3333, 0.408], ["N", 0.8333, 0.6667, 0.408], ["N", 0.8333, 0.1667, 0.408], ["Ga", 0.0, 0.5, 0.3673], ["Ga", 0.1667, 0.8333, 0.3673], ["Ga", 0.0, 0.0, 0.3673], ["Ga", 0.1667, 0.3333, 0.3673], ["Ga", 0.3333, 0.6667, 0.3673], ["Ga", 0.3333, 0.1667, 0.3673], ["Ga", 0.5, 0.5, 0.3673], ["Ga", 0.6667, 0.8333, 0.3673], ["Ga", 0.5, 0.0, 0.3673], ["Ga", 0.6667, 0.3333, 0.3673], ["Ga", 0.8333, 0.6667, 0.3673], ["Ga", 0.8333, 0.1667, 0.3673], ["N", 0.1667, 0.6667, 0.354], ["N", 0.3333, 1.0, 0.354], ["N", 0.1667, 0.1667, 0.354], ["N", 0.3333, 0.5, 0.354], ["N", 0.5, 0.8333, 0.354], ["N", 0.5, 0.3333, 0.354], ["N", 0.6667, 0.6667, 0.354], ["N", 0.8333, 1.0, 0.354], ["N", 0.6667, 0.1667, 0.354], ["N", 0.8333, 0.5, 0.354], ["N", 0.0, 0.8333, 0.354], ["N", 1.0, 0.3333, 0.354], ["H", 0.3333, 1.0, 0.3328], ["H", 0.1667, 0.1667, 0.3328], ["H", 0.3333, 0.5, 0.3328], ["H", 0.5, 0.8333, 0.3328], ["H", 0.6667, 0.6667, 0.3328], ["H", 0.6667, 0.1667, 0.3328], ["H", 0.8333, 0.5, 0.3328], ["H", 0.0, 0.8333, 0.3328], ["H", 1.0, 0.3333, 0.3328], ["Ga", 0.0006, 0.5028, 0.0026], ["Ga", 0.1672, 0.8387, 0.9988], ["Ga", 0.0017, 0.0064, 0.9978], ["Ga", 0.1663, 0.3333, 0.0041], ["Ga", 0.3293, 0.6673, 0.001], ["Ga", 0.331, 0.167, 0.0022], ["Ga", 0.4997, 0.5041, 0.0005], ["Ga", 0.662, 0.8329, 0.9996], ["Ga", 0.4994, 0.0042, 0.0001], ["Ga", 0.6679, 0.3359, 0.0005], ["Ga", 0.8353, 0.6713, 0.0004], ["Ga", 0.829, 0.1626, 0.0], ["N", 0.1657, 0.6719, 0.0138], ["N", 0.3343, 0.0022, 0.0139], ["N", 0.164, 0.1659, 0.015], ["N", 0.3343, 0.5033, 0.0147], ["N", 0.4976, 0.8353, 0.0132], ["N", 0.5008, 0.3372, 0.0129], ["N", 0.6662, 0.6692, 0.0126], ["N", 0.8314, 0.9966, 0.0127], ["N", 0.6664, 0.1683, 0.0133], ["N", 0.8341, 0.5034, 0.0143], ["N", 0.0015, 0.84, 0.0123], ["N", 0.9951, 0.331, 0.0135], ["Ga", 0.167, 0.6683, 0.0543], ["Ga", 0.3335, 0.9997, 0.0542], ["Ga", 0.1657, 0.1653, 0.0548], ["Ga", 0.3342, 0.501, 0.0548], ["Ga", 0.5, 0.8338, 0.0539], ["Ga", 0.5004, 0.3341, 0.054], ["Ga", 0.6669, 0.6673, 0.0538], ["Ga", 0.8337, 0.9992, 0.0535], ["Ga", 0.6666, 0.1668, 0.054], ["Ga", 0.8333, 0.5006, 0.0544], ["Ga", 0.0009, 0.835, 0.0532], ["Ga", 0.9985, 0.3325, 0.0545], ["N", 0.0, 0.5, 0.0673], ["N", 0.1667, 0.8333, 0.0673], ["N", 0.0, 0.0, 0.0673], ["N", 0.1667, 0.3333, 0.0673], ["N", 0.3333, 0.6667, 0.0673], ["N", 0.3333, 0.1667, 0.0673], ["N", 0.5, 0.5, 0.0673], ["N", 0.6667, 0.8333, 0.0673], ["N", 0.5, 0.0, 0.0673], ["N", 0.6667, 0.3333, 0.0673], ["N", 0.8333, 0.6667, 0.0673], ["N", 0.8333, 0.1667, 0.0673], ["Ga", 0.0, 0.5, 0.108], ["Ga", 0.1667, 0.8333, 0.108], ["Ga", 0.0, 0.0, 0.108], ["Ga", 0.1667, 0.3333, 0.108], ["Ga", 0.3333, 0.6667, 0.108], ["Ga", 0.3333, 0.1667, 0.108], ["Ga", 0.5, 0.5, 0.108], ["Ga", 0.6667, 0.8333, 0.108], ["Ga", 0.5, 0.0, 0.108], ["Ga", 0.6667, 0.3333, 0.108], ["Ga", 0.8333, 0.6667, 0.108], ["Ga", 0.8333, 0.1667, 0.108], ["N", 0.1667, 0.6667, 0.1213], ["N", 0.3333, 1.0, 0.1213], ["N", 0.1667, 0.1667, 0.1213], ["N", 0.3333, 0.5, 0.1213], ["N", 0.5, 0.8333, 0.1213], ["N", 0.5, 0.3333, 0.1213], ["N", 0.6667, 0.6667, 0.1213], ["N", 0.8333, 1.0, 0.1213], ["N", 0.6667, 0.1667, 0.1213], ["N", 0.8333, 0.5, 0.1213], ["N", 0.0, 0.8333, 0.1213], ["N", 1.0, 0.3333, 0.1213], ["Ga", 0.1667, 0.6667, 0.162], ["Ga", 0.3333, 1.0, 0.162], ["Ga", 0.1667, 0.1667, 0.162], ["Ga", 0.3333, 0.5, 0.162], ["Ga", 0.5, 0.8333, 0.162], ["Ga", 0.5, 0.3333, 0.162], ["Ga", 0.6667, 0.6667, 0.162], ["Ga", 0.8333, 1.0, 0.162], ["Ga", 0.6667, 0.1667, 0.162], ["Ga", 0.8333, 0.5, 0.162], ["Ga", 0.0, 0.8333, 0.162], ["Ga", 1.0, 0.3333, 0.162], ["N", 0.0, 0.5, 0.1753], ["N", 0.1667, 0.8333, 0.1753], ["N", 0.0, 0.0, 0.1753], ["N", 0.1667, 0.3333, 0.1753], ["N", 0.3333, 0.6667, 0.1753], ["N", 0.3333, 0.1667, 0.1753], ["N", 0.5, 0.5, 0.1753], ["N", 0.6667, 0.8333, 0.1753], ["N", 0.5, 0.0, 0.1753], ["N", 0.6667, 0.3333, 0.1753], ["N", 0.8333, 0.6667, 0.1753], ["N", 0.8333, 0.1667, 0.1753], ["Ga", 0.0, 0.5, 0.216], ["Ga", 0.1667, 0.8333, 0.216], ["Ga", 0.0, 0.0, 0.216], ["Ga", 0.1667, 0.3333, 0.216], ["Ga", 0.3333, 0.6667, 0.216], ["Ga", 0.3333, 0.1667, 0.216], ["Ga", 0.5, 0.5, 0.216], ["Ga", 0.6667, 0.8333, 0.216], ["Ga", 0.5, 0.0, 0.216], ["Ga", 0.6667, 0.3333, 0.216], ["Ga", 0.8333, 0.6667, 0.216], ["Ga", 0.8333, 0.1667, 0.216], ["N", 0.1667, 0.6667, 0.2293], ["N", 0.3333, 1.0, 0.2293], ["N", 0.1667, 0.1667, 0.2293], ["N", 0.3333, 0.5, 0.2293], ["N", 0.5, 0.8333, 0.2293], ["N", 0.5, 0.3333, 0.2293], ["N", 0.6667, 0.6667, 0.2293], ["N", 0.8333, 1.0, 0.2293], ["N", 0.6667, 0.1667, 0.2293], ["N", 0.8333, 0.5, 0.2293], ["N", 0.0, 0.8333, 0.2293], ["N", 1.0, 0.3333, 0.2293], ["H", 0.3333, 1.0, 0.2505], ["H", 0.1667, 0.1667, 0.2505], ["H", 0.3333, 0.5, 0.2505], ["H", 0.5, 0.8333, 0.2505], ["H", 0.6667, 0.6667, 0.2505], ["H", 0.6667, 0.1667, 0.2505], ["H", 0.8333, 0.5, 0.2505], ["H", 0.0, 0.8333, 0.2505], ["H", 1.0, 0.3333, 0.2505], ["N", 0.2266, 0.5653, 0.6801], ["O", 0.9935, 0.307, 0.9241], ["Ti", 0.6448, 0.9801, 0.9403], ["Ti", 0.8872, 0.8052, 0.7149], ["Ti", 0.9061, 0.3692, 0.8978], ["O", 0.5029, 0.4942, 0.6184], ["O", 0.2052, 0.4942, 0.7414], ["O", 0.4368, 0.8617, 0.6769], ["Ti", 0.1283, 0.1485, 0.7003], ["O", 0.1909, 0.9624, 0.7924], ["O", 0.2828, 0.5062, 0.921], ["O", 0.4516, 0.1322, 0.6774], ["Ga", 0.3379, 0.9028, 0.9404], ["O", 0.4784, 0.514, 0.9606], ["Ti", 0.6481, 0.0551, 0.7549], ["O", 0.9201, 0.6454, 0.7135], ["O", 0.7331, 0.7777, 0.7309], ["O", 0.559, 0.9244, 0.8627], ["Ti", 0.8766, 0.1898, 0.6993], ["O", 0.2162, 0.3041, 0.8689], ["O", 0.9629, 0.051, 0.7885], ["O", 0.0074, 0.5072, 0.9632], ["O", 0.6181, 0.8151, 0.9604], ["N", 0.1203, 0.7231, 0.6581], ["O", 0.2914, 0.0008, 0.9143], ["Ti", 0.2818, 0.6752, 0.751], ["N", 0.8179, 0.4766, 0.6649], ["Ti", 0.1832, 0.0702, 0.9347], ["O", 0.0217, 0.0445, 0.9596], ["O", 0.4583, 0.7311, 0.7513], ["O", 0.6982, 0.3575, 0.9629], ["Ga", 0.329, 0.3481, 0.9485], ["O", 0.3151, 0.1824, 0.9647], ["N", 0.2806, 0.8624, 0.8477], ["N", 0.871, 0.5001, 0.7671], ["O", 0.9713, 0.008, 0.624], ["N", 0.719, 0.1485, 0.672], ["O", 0.0569, 0.6434, 0.8261], ["Ti", 0.3509, 0.3347, 0.6393], ["Ga", 0.2479, 0.7455, 0.6875], ["N", 0.1456, 0.6683, 0.778], ["Ga", 0.1162, 0.4402, 0.7063], ["N", 0.8142, 0.6679, 0.6259], ["O", 0.937, 0.0864, 0.6779], ["Ga", 0.9261, 0.1095, 0.9326], ["O", 0.9673, 0.7956, 0.76], ["Ti", 0.0439, 0.1876, 0.6452], ["N", 0.1969, 0.2138, 0.6641], ["Ti", 0.844, 0.3414, 0.6456], ["O", 0.9973, 0.3364, 0.6611], ["Ga", 0.4776, 0.1454, 0.6383], ["Ti", 0.9348, 0.6796, 0.6594], ["O", 0.9238, 0.3808, 0.7116], ["Ti", 0.2114, 0.9232, 0.8782], ["O", 0.3062, 0.6484, 0.9628], ["Ga", 0.0554, 0.1169, 0.8735], ["O", 0.6597, 0.3206, 0.6229], ["O", 0.7562, 0.2386, 0.8794], ["Ti", 0.6406, 0.2603, 0.8125], ["Ga", 0.4585, 0.8169, 0.6394], ["O", 0.1742, 0.3435, 0.9659], ["O", 0.4432, 0.8362, 0.9214], ["Ti", 0.0079, 0.6641, 0.7502], ["N", 0.3521, 0.1865, 0.6217], ["Ti", 0.8436, 0.51, 0.9489], ["Ti", 0.4657, 0.6622, 0.9393], ["Ti", 0.9665, 0.4878, 0.7996], ["O", 0.6619, 0.1223, 0.8306], ["Ga", 0.8069, 0.4524, 0.7037], ["O", 0.1891, 0.8781, 0.9612], ["O", 0.9795, 0.4804, 0.6204], ["Ti", 0.207, 0.8139, 0.8063], ["Ga", 0.1397, 0.4695, 0.9471], ["N", 0.8803, 0.8051, 0.6759], ["Ga", 0.6741, 0.3726, 0.7587], ["O", 0.3539, 0.4434, 0.7759], ["O", 0.7982, 0.1096, 0.9624], ["N", 0.312, 0.6359, 0.8667], ["N", 0.0741, 0.2573, 0.7192], ["O", 0.7992, 0.4149, 0.8206], ["Ga", 0.0601, 0.9893, 0.766], ["N", 0.5075, 0.407, 0.6664], ["O", 0.2012, 0.7398, 0.7249], ["Ti", 0.0142, 0.1832, 0.8136], ["O", 0.0054, 0.3409, 0.8026], ["O", 0.22, 0.169, 0.7648], ["Ga", 0.4676, 0.7709, 0.8848], ["N", 0.513, 0.0052, 0.624], ["N", 0.5309, 0.3297, 0.7865], ["N", 0.66, 0.8594, 0.6291], ["O", 0.458, 0.4282, 0.8356], ["O", 0.1759, 0.0556, 0.8624], ["O", 0.6339, 0.6495, 0.788], ["Ti", 0.4987, 0.4804, 0.7975], ["Ga", 0.8147, 0.8371, 0.6417], ["Ti", 0.4774, 0.2983, 0.6972], ["O", 0.7812, 0.0925, 0.7284], ["O", 0.8424, 0.6591, 0.9626], ["N", 0.7509, 0.0262, 0.9086], ["O", 0.5464, 0.6877, 0.9066], ["Ga", 0.5441, 0.0428, 0.6923], ["O", 0.6773, 0.21, 0.7762], ["Ga", 0.6553, 0.4894, 0.6401], ["O", 0.8454, 0.1883, 0.6194], ["Ti", 0.4625, 0.9867, 0.8336], ["Ti", 0.1507, 0.5662, 0.6455], ["N", 0.0914, 0.7476, 0.8868], ["Ti", 0.1418, 0.6588, 0.8613], ["Ti", 0.7464, 0.0796, 0.8671], ["N", 0.4356, 0.1548, 0.8298], ["O", 0.2064, 0.2152, 0.817], ["O", 0.5044, 0.0114, 0.961], ["N", 0.6356, 0.3614, 0.7211], ["Ti", 0.3276, 0.2528, 0.8452], ["O", 0.5096, 0.0138, 0.7295], ["O", 0.6716, 0.9403, 0.7762], ["Ti", 0.2196, 0.4654, 0.8827], ["O", 0.1801, 0.3343, 0.6203], ["O", 0.2762, 0.2383, 0.9183], ["Ga", 0.3354, 0.1599, 0.7931], ["O", 0.4003, 0.8998, 0.8004], ["Ti", 0.2456, 0.3314, 0.7454], ["Ga", 0.6343, 0.7705, 0.7622], ["N", 0.3114, 0.6635, 0.6231], ["O", 0.0421, 0.9846, 0.7242], ["N", 0.0538, 0.4619, 0.8745], ["O", 0.0266, 0.0501, 0.9094], ["N", 0.9174, 0.1103, 0.8499], ["N", 0.3195, 0.2805, 0.7166], ["Ga", 0.6969, 0.045, 0.6382], ["O", 0.857, 0.49, 0.9122]]}, "structure_after_r2scan": {"lattice_angstrom": [[9.567, 5.524, 0.0], [-9.567, 5.524, 0.0], [0.0, 0.0, 48.102]], "sites_fractional": [["Ga", 0.997, 0.496, 0.5824], ["Ga", 0.1677, 0.8324, 0.5775], ["Ga", 0.9996, 0.0018, 0.5847], ["Ga", 0.171, 0.3344, 0.5821], ["Ga", 0.3331, 0.6627, 0.5842], ["Ga", 0.3363, 0.1681, 0.5833], ["Ga", 0.5028, 0.5008, 0.5814], ["Ga", 0.6667, 0.8339, 0.5867], ["Ga", 0.5039, 0.9971, 0.5842], ["Ga", 0.6645, 0.3286, 0.5831], ["Ga", 0.831, 0.663, 0.5862], ["Ga", 0.8369, 0.1684, 0.5808], ["N", 0.1647, 0.6638, 0.5698], ["N", 0.3363, 0.9987, 0.5701], ["N", 0.1665, 0.1634, 0.57], ["N", 0.3351, 0.5002, 0.5689], ["N", 0.5009, 0.8302, 0.5705], ["N", 0.5028, 0.3326, 0.5685], ["N", 0.671, 0.6719, 0.5706], ["N", 0.8325, 0.9975, 0.5702], ["N", 0.6671, 0.165, 0.5693], ["N", 0.8313, 0.4986, 0.5704], ["N", 0.9991, 0.8327, 0.5715], ["N", 0.0043, 0.3345, 0.5689], ["Ga", 0.1668, 0.6649, 0.5288], ["Ga", 0.3356, 0.0016, 0.529], ["Ga", 0.1664, 0.166, 0.5296], ["Ga", 0.3337, 0.5002, 0.529], ["Ga", 0.501, 0.8329, 0.5301], ["Ga", 0.5008, 0.3335, 0.5289], ["Ga", 0.6676, 0.6685, 0.5301], ["Ga", 0.8323, 0.9985, 0.5298], ["Ga", 0.6664, 0.1667, 0.5292], ["Ga", 0.8323, 0.5, 0.5298], ["Ga", 0.9978, 0.8331, 0.5296], ["Ga", 0.0009, 0.3334, 0.5288], ["N", 0.0, 0.5, 0.516], ["N", 0.1667, 0.8333, 0.516], ["N", 0.0, 0.0, 0.516], ["N", 0.1667, 0.3333, 0.516], ["N", 0.3333, 0.6667, 0.516], ["N", 0.3333, 0.1667, 0.516], ["N", 0.5, 0.5, 0.516], ["N", 0.6667, 0.8333, 0.516], ["N", 0.5, 0.0, 0.516], ["N", 0.6667, 0.3333, 0.516], ["N", 0.8333, 0.6667, 0.516], ["N", 0.8333, 0.1667, 0.516], ["Ga", 0.0, 0.5, 0.4753], ["Ga", 0.1667, 0.8333, 0.4753], ["Ga", 0.0, 0.0, 0.4753], ["Ga", 0.1667, 0.3333, 0.4753], ["Ga", 0.3333, 0.6667, 0.4753], ["Ga", 0.3333, 0.1667, 0.4753], ["Ga", 0.5, 0.5, 0.4753], ["Ga", 0.6667, 0.8333, 0.4753], ["Ga", 0.5, 0.0, 0.4753], ["Ga", 0.6667, 0.3333, 0.4753], ["Ga", 0.8333, 0.6667, 0.4753], ["Ga", 0.8333, 0.1667, 0.4753], ["N", 0.1667, 0.6667, 0.462], ["N", 0.3333, 1.0, 0.462], ["N", 0.1667, 0.1667, 0.462], ["N", 0.3333, 0.5, 0.462], ["N", 0.5, 0.8333, 0.462], ["N", 0.5, 0.3333, 0.462], ["N", 0.6667, 0.6667, 0.462], ["N", 0.8333, 1.0, 0.462], ["N", 0.6667, 0.1667, 0.462], ["N", 0.8333, 0.5, 0.462], ["N", 0.0, 0.8333, 0.462], ["N", 1.0, 0.3333, 0.462], ["Ga", 0.1667, 0.6667, 0.4213], ["Ga", 0.3333, 1.0, 0.4213], ["Ga", 0.1667, 0.1667, 0.4213], ["Ga", 0.3333, 0.5, 0.4213], ["Ga", 0.5, 0.8333, 0.4213], ["Ga", 0.5, 0.3333, 0.4213], ["Ga", 0.6667, 0.6667, 0.4213], ["Ga", 0.8333, 1.0, 0.4213], ["Ga", 0.6667, 0.1667, 0.4213], ["Ga", 0.8333, 0.5, 0.4213], ["Ga", 0.0, 0.8333, 0.4213], ["Ga", 1.0, 0.3333, 0.4213], ["N", 0.0, 0.5, 0.408], ["N", 0.1667, 0.8333, 0.408], ["N", 0.0, 0.0, 0.408], ["N", 0.1667, 0.3333, 0.408], ["N", 0.3333, 0.6667, 0.408], ["N", 0.3333, 0.1667, 0.408], ["N", 0.5, 0.5, 0.408], ["N", 0.6667, 0.8333, 0.408], ["N", 0.5, 0.0, 0.408], ["N", 0.6667, 0.3333, 0.408], ["N", 0.8333, 0.6667, 0.408], ["N", 0.8333, 0.1667, 0.408], ["Ga", 0.0, 0.5, 0.3673], ["Ga", 0.1667, 0.8333, 0.3673], ["Ga", 0.0, 0.0, 0.3673], ["Ga", 0.1667, 0.3333, 0.3673], ["Ga", 0.3333, 0.6667, 0.3673], ["Ga", 0.3333, 0.1667, 0.3673], ["Ga", 0.5, 0.5, 0.3673], ["Ga", 0.6667, 0.8333, 0.3673], ["Ga", 0.5, 0.0, 0.3673], ["Ga", 0.6667, 0.3333, 0.3673], ["Ga", 0.8333, 0.6667, 0.3673], ["Ga", 0.8333, 0.1667, 0.3673], ["N", 0.1667, 0.6667, 0.354], ["N", 0.3333, 1.0, 0.354], ["N", 0.1667, 0.1667, 0.354], ["N", 0.3333, 0.5, 0.354], ["N", 0.5, 0.8333, 0.354], ["N", 0.5, 0.3333, 0.354], ["N", 0.6667, 0.6667, 0.354], ["N", 0.8333, 1.0, 0.354], ["N", 0.6667, 0.1667, 0.354], ["N", 0.8333, 0.5, 0.354], ["N", 0.0, 0.8333, 0.354], ["N", 1.0, 0.3333, 0.354], ["H", 0.3333, 1.0, 0.3328], ["H", 0.1667, 0.1667, 0.3328], ["H", 0.3333, 0.5, 0.3328], ["H", 0.5, 0.8333, 0.3328], ["H", 0.6667, 0.6667, 0.3328], ["H", 0.6667, 0.1667, 0.3328], ["H", 0.8333, 0.5, 0.3328], ["H", 0.0, 0.8333, 0.3328], ["H", 1.0, 0.3333, 0.3328], ["Ga", 0.0005, 0.5013, 0.0022], ["Ga", 0.1671, 0.8377, 0.9984], ["Ga", 0.002, 0.0053, 0.9978], ["Ga", 0.1666, 0.3321, 0.004], ["Ga", 0.3293, 0.6666, 0.0006], ["Ga", 0.3309, 0.1658, 0.002], ["Ga", 0.4993, 0.5026, 0.0003], ["Ga", 0.6622, 0.8322, 0.9994], ["Ga", 0.4993, 0.0031, 0.9998], ["Ga", 0.6671, 0.3344, 0.0005], ["Ga", 0.8353, 0.6698, 0.9996], ["Ga", 0.8287, 0.1614, 0.9996], ["N", 0.1654, 0.6706, 0.0135], ["N", 0.3342, 0.0012, 0.0138], ["N", 0.1642, 0.1649, 0.015], ["N", 0.3345, 0.5031, 0.0147], ["N", 0.4976, 0.8344, 0.0131], ["N", 0.5005, 0.3362, 0.0131], ["N", 0.6666, 0.6682, 0.0125], ["N", 0.8316, 0.9959, 0.0127], ["N", 0.6663, 0.1671, 0.0133], ["N", 0.8343, 0.5024, 0.0141], ["N", 0.0012, 0.8382, 0.0121], ["N", 0.9952, 0.3299, 0.0134], ["Ga", 0.1669, 0.6682, 0.054], ["Ga", 0.3335, 0.9996, 0.054], ["Ga", 0.1657, 0.1652, 0.0547], ["Ga", 0.3343, 0.5012, 0.0546], ["Ga", 0.4998, 0.8337, 0.0537], ["Ga", 0.5003, 0.334, 0.0539], ["Ga", 0.667, 0.6672, 0.0536], ["Ga", 0.8337, 0.9991, 0.0534], ["Ga", 0.6666, 0.1665, 0.0538], ["Ga", 0.8333, 0.5006, 0.0542], ["Ga", 0.0006, 0.8346, 0.053], ["Ga", 0.9984, 0.3323, 0.0542], ["N", 0.0, 0.5, 0.0673], ["N", 0.1667, 0.8333, 0.0673], ["N", 0.0, 0.0, 0.0673], ["N", 0.1667, 0.3333, 0.0673], ["N", 0.3333, 0.6667, 0.0673], ["N", 0.3333, 0.1667, 0.0673], ["N", 0.5, 0.5, 0.0673], ["N", 0.6667, 0.8333, 0.0673], ["N", 0.5, 0.0, 0.0673], ["N", 0.6667, 0.3333, 0.0673], ["N", 0.8333, 0.6667, 0.0673], ["N", 0.8333, 0.1667, 0.0673], ["Ga", 0.0, 0.5, 0.108], ["Ga", 0.1667, 0.8333, 0.108], ["Ga", 0.0, 0.0, 0.108], ["Ga", 0.1667, 0.3333, 0.108], ["Ga", 0.3333, 0.6667, 0.108], ["Ga", 0.3333, 0.1667, 0.108], ["Ga", 0.5, 0.5, 0.108], ["Ga", 0.6667, 0.8333, 0.108], ["Ga", 0.5, 0.0, 0.108], ["Ga", 0.6667, 0.3333, 0.108], ["Ga", 0.8333, 0.6667, 0.108], ["Ga", 0.8333, 0.1667, 0.108], ["N", 0.1667, 0.6667, 0.1213], ["N", 0.3333, 1.0, 0.1213], ["N", 0.1667, 0.1667, 0.1213], ["N", 0.3333, 0.5, 0.1213], ["N", 0.5, 0.8333, 0.1213], ["N", 0.5, 0.3333, 0.1213], ["N", 0.6667, 0.6667, 0.1213], ["N", 0.8333, 1.0, 0.1213], ["N", 0.6667, 0.1667, 0.1213], ["N", 0.8333, 0.5, 0.1213], ["N", 0.0, 0.8333, 0.1213], ["N", 1.0, 0.3333, 0.1213], ["Ga", 0.1667, 0.6667, 0.162], ["Ga", 0.3333, 1.0, 0.162], ["Ga", 0.1667, 0.1667, 0.162], ["Ga", 0.3333, 0.5, 0.162], ["Ga", 0.5, 0.8333, 0.162], ["Ga", 0.5, 0.3333, 0.162], ["Ga", 0.6667, 0.6667, 0.162], ["Ga", 0.8333, 1.0, 0.162], ["Ga", 0.6667, 0.1667, 0.162], ["Ga", 0.8333, 0.5, 0.162], ["Ga", 0.0, 0.8333, 0.162], ["Ga", 1.0, 0.3333, 0.162], ["N", 0.0, 0.5, 0.1753], ["N", 0.1667, 0.8333, 0.1753], ["N", 0.0, 0.0, 0.1753], ["N", 0.1667, 0.3333, 0.1753], ["N", 0.3333, 0.6667, 0.1753], ["N", 0.3333, 0.1667, 0.1753], ["N", 0.5, 0.5, 0.1753], ["N", 0.6667, 0.8333, 0.1753], ["N", 0.5, 0.0, 0.1753], ["N", 0.6667, 0.3333, 0.1753], ["N", 0.8333, 0.6667, 0.1753], ["N", 0.8333, 0.1667, 0.1753], ["Ga", 0.0, 0.5, 0.216], ["Ga", 0.1667, 0.8333, 0.216], ["Ga", 0.0, 0.0, 0.216], ["Ga", 0.1667, 0.3333, 0.216], ["Ga", 0.3333, 0.6667, 0.216], ["Ga", 0.3333, 0.1667, 0.216], ["Ga", 0.5, 0.5, 0.216], ["Ga", 0.6667, 0.8333, 0.216], ["Ga", 0.5, 0.0, 0.216], ["Ga", 0.6667, 0.3333, 0.216], ["Ga", 0.8333, 0.6667, 0.216], ["Ga", 0.8333, 0.1667, 0.216], ["N", 0.1667, 0.6667, 0.2293], ["N", 0.3333, 1.0, 0.2293], ["N", 0.1667, 0.1667, 0.2293], ["N", 0.3333, 0.5, 0.2293], ["N", 0.5, 0.8333, 0.2293], ["N", 0.5, 0.3333, 0.2293], ["N", 0.6667, 0.6667, 0.2293], ["N", 0.8333, 1.0, 0.2293], ["N", 0.6667, 0.1667, 0.2293], ["N", 0.8333, 0.5, 0.2293], ["N", 0.0, 0.8333, 0.2293], ["N", 1.0, 0.3333, 0.2293], ["H", 0.3333, 1.0, 0.2505], ["H", 0.1667, 0.1667, 0.2505], ["H", 0.3333, 0.5, 0.2505], ["H", 0.5, 0.8333, 0.2505], ["H", 0.6667, 0.6667, 0.2505], ["H", 0.6667, 0.1667, 0.2505], ["H", 0.8333, 0.5, 0.2505], ["H", 0.0, 0.8333, 0.2505], ["H", 1.0, 0.3333, 0.2505], ["N", 0.2369, 0.5529, 0.6795], ["O", 0.9973, 0.2987, 0.924], ["Ti", 0.6463, 0.9774, 0.9401], ["Ti", 0.8979, 0.7955, 0.715], ["Ti", 0.9014, 0.3522, 0.8978], ["O", 0.5094, 0.4895, 0.6187], ["O", 0.2182, 0.4822, 0.7411], ["O", 0.4464, 0.8535, 0.6764], ["Ti", 0.1329, 0.1367, 0.6997], ["O", 0.1979, 0.9456, 0.7919], ["O", 0.2846, 0.4982, 0.9216], ["O", 0.4572, 0.1228, 0.6772], ["Ga", 0.3383, 0.8965, 0.9403], ["O", 0.4787, 0.51, 0.9609], ["Ti", 0.655, 0.0399, 0.7542], ["O", 0.9317, 0.6369, 0.7121], ["O", 0.7418, 0.7656, 0.7302], ["O", 0.5609, 0.9118, 0.8627], ["Ti", 0.8854, 0.1827, 0.6992], ["O", 0.2184, 0.295, 0.8685], ["O", 0.969, 0.0358, 0.7872], ["O", 0.0044, 0.4987, 0.9628], ["O", 0.6207, 0.8124, 0.9605], ["N", 0.1277, 0.7102, 0.6585], ["O", 0.2925, 0.9942, 0.9141], ["Ti", 0.2926, 0.6625, 0.7511], ["N", 0.8211, 0.4684, 0.6646], ["Ti", 0.186, 0.0648, 0.9344], ["O", 0.0227, 0.0391, 0.9596], ["O", 0.47, 0.7198, 0.7506], ["O", 0.6953, 0.3509, 0.963], ["Ga", 0.3293, 0.3442, 0.948], ["O", 0.3176, 0.1801, 0.9645], ["N", 0.2836, 0.849, 0.848], ["N", 0.8803, 0.4864, 0.7656], ["O", 0.9774, 0.0024, 0.6234], ["N", 0.7268, 0.1426, 0.6718], ["O", 0.0629, 0.6274, 0.8254], ["Ti", 0.3597, 0.3306, 0.6397], ["Ga", 0.2588, 0.7335, 0.6872], ["N", 0.1526, 0.6541, 0.7774], ["Ga", 0.1273, 0.4309, 0.7065], ["N", 0.823, 0.663, 0.6257], ["O", 0.9448, 0.0793, 0.6771], ["Ga", 0.9282, 0.1013, 0.9325], ["O", 0.9771, 0.7839, 0.7583], ["Ti", 0.05, 0.1815, 0.645], ["N", 0.2032, 0.2081, 0.6634], ["Ti", 0.8508, 0.3354, 0.6457], ["O", 0.0044, 0.3295, 0.6606], ["Ga", 0.4817, 0.1365, 0.6384], ["Ti", 0.9448, 0.6716, 0.6598], ["O", 0.9337, 0.3725, 0.7109], ["Ti", 0.2156, 0.914, 0.8775], ["O", 0.3057, 0.6475, 0.9624], ["Ga", 0.0578, 0.106, 0.8732], ["O", 0.6674, 0.3166, 0.6226], ["O", 0.7593, 0.229, 0.8768], ["Ti", 0.6469, 0.2437, 0.8116], ["Ga", 0.4672, 0.8092, 0.6392], ["O", 0.176, 0.3402, 0.9661], ["O", 0.4469, 0.8332, 0.9212], ["Ti", 0.0185, 0.6513, 0.7493], ["N", 0.3593, 0.1817, 0.6216], ["Ti", 0.8409, 0.5015, 0.9485], ["Ti", 0.4674, 0.6584, 0.9398], ["Ti", 0.9726, 0.4734, 0.7988], ["O", 0.666, 0.1033, 0.8295], ["Ga", 0.816, 0.4435, 0.7034], ["O", 0.1888, 0.8733, 0.9609], ["O", 0.9878, 0.4757, 0.6205], ["Ti", 0.2127, 0.797, 0.8058], ["Ga", 0.139, 0.4633, 0.9469], ["N", 0.8935, 0.8004, 0.6756], ["Ga", 0.6842, 0.3579, 0.7579], ["O", 0.3702, 0.4328, 0.7741], ["O", 0.7992, 0.1079, 0.9622], ["N", 0.311, 0.6239, 0.8677], ["N", 0.0807, 0.2458, 0.719], ["O", 0.8041, 0.3989, 0.8194], ["Ga", 0.0712, 0.9759, 0.766], ["N", 0.5145, 0.3973, 0.6663], ["O", 0.2089, 0.7214, 0.7243], ["Ti", 0.0136, 0.1664, 0.8125], ["O", 0.0096, 0.3262, 0.8013], ["O", 0.231, 0.1551, 0.7651], ["Ga", 0.4676, 0.7612, 0.8851], ["N", 0.5193, 0.9989, 0.6237], ["N", 0.5403, 0.3142, 0.7853], ["N", 0.6681, 0.8542, 0.6286], ["O", 0.4587, 0.4116, 0.8336], ["O", 0.1795, 0.0467, 0.8616], ["O", 0.649, 0.6365, 0.787], ["Ti", 0.5123, 0.4673, 0.7963], ["Ga", 0.8235, 0.8308, 0.6418], ["Ti", 0.4849, 0.288, 0.6973], ["O", 0.7865, 0.0793, 0.7273], ["O", 0.8425, 0.6534, 0.9619], ["N", 0.7529, 0.0207, 0.9088], ["O", 0.5465, 0.6798, 0.9073], ["Ga", 0.5523, 0.0352, 0.6922], ["O", 0.6858, 0.1949, 0.7753], ["Ga", 0.6645, 0.4832, 0.6406], ["O", 0.8504, 0.1832, 0.619], ["Ti", 0.4659, 0.9723, 0.8334], ["Ti", 0.1594, 0.5535, 0.6452], ["N", 0.091, 0.7397, 0.886], ["Ti", 0.1405, 0.6458, 0.8614], ["Ti", 0.7485, 0.0679, 0.8657], ["N", 0.4397, 0.1393, 0.8283], ["O", 0.2019, 0.205, 0.8167], ["O", 0.5029, 0.0058, 0.961], ["N", 0.6436, 0.3482, 0.7203], ["Ti", 0.3244, 0.2414, 0.8442], ["O", 0.5154, 0.0014, 0.7291], ["O", 0.6814, 0.9271, 0.7758], ["Ti", 0.2183, 0.4532, 0.8837], ["O", 0.1871, 0.3317, 0.6202], ["O", 0.2791, 0.2329, 0.9179], ["Ga", 0.3497, 0.1432, 0.792], ["O", 0.4049, 0.8825, 0.8004], ["Ti", 0.2553, 0.3169, 0.7455], ["Ga", 0.6452, 0.758, 0.7619], ["N", 0.3184, 0.658, 0.6227], ["O", 0.0516, 0.9752, 0.7238], ["N", 0.0525, 0.45, 0.8753], ["O", 0.0305, 0.0425, 0.9093], ["N", 0.9195, 0.0967, 0.8494], ["N", 0.3245, 0.2641, 0.7162], ["Ga", 0.7032, 0.0395, 0.6382], ["O", 0.8493, 0.4709, 0.9123]]}, "definitions": "The barrier for holes is the channel's valence edge less the insulator's, and that for electrons is the insulator's conduction edge less the channel's. By our own rule, the glass's valence edge passes over one filled level for every 20 anions, which in oxides usually puts it 0.2 to 0.7 eV under the highest, and with nitrogen can put it further. Its conduction edge passes over up to as many empty levels that are spread over fewer than ten atoms.", "run_times": ["r²SCAN and HSE06 on the channel's crystal (4 atoms): 11 s on 16 vCPUs (Intel Xeon).", "melt, quench and vibrations of the glass with PET-MAD, 6 runs (115 atoms): 1,394 to 2,117 s each on 4 vCPUs (AMD EPYC, Intel Xeon).", "r²SCAN relaxation of the glass in the DFT code, 6 runs (115 atoms): 445 to 1,252 s each on 16 vCPUs (AMD EPYC, Intel Xeon).", "levels of the glass in the DFT code, once with HSE06 and twice with dielectric-dependent PBE0, 6 runs (115 atoms): 505 to 1,079 s each on 16 vCPUs (AMD EPYC, Intel Xeon).", "melt and quench of the insulator on the channel with PET-MAD, 10 runs (299 atoms): 1,449 to 1,948 s each on 16 vCPUs (AMD EPYC).", "r²SCAN relaxation of the stack in the DFT code, 10 runs (389 atoms): 359 to 1,301 s each on 16 vCPUs (AMD EPYC, Intel Xeon)."]}